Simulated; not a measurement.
{"material": "amorphous Al₀.₉La₀.₁O₁.₅ on Ge₇Sn", "family": "amorphous insulators on silicon, germanium and other cubic channels", "design": {"channel": "Ge7Sn", "host": "Al", "guest": "La", "share": 0.1, "nitrogen": 0}, "what": "one periodic stack of amorphous Al₀.₉La₀.₁O₁.₅ and Ge₇Sn(001), with two interfaces", "formula": "Al54La6Sn12Ge76O106", "method": "A stack is periodic, with two abrupt interfaces on Ge₇Sn(001), and has no native oxide, interlayer, hydrogen or fixed charge. The insulator has just enough extra anions to take the electrons of the faces' cut bonds. The channel is an unstrained, ordered cell of eight atoms, and not a random alloy. The insulator was melted and quenched between the faces by the learned potential PET-MAD, with every mass set to 25 u, under restraints that keep the channel whole, its back bonds free of anions, the anions apart and the film unpolarised. Then r²SCAN relaxed it for up to about eight steps at one k-point, with the channel's inner planes held, and lined up the two sides by the potentials at their atoms. The insulator's edges are medians over 6 cells of the glass alone, which PET-MAD quenched and r²SCAN relaxed. They are from PBE0 with 1/ε∞ of exact exchange, in one snapshot of PET-MAD's zero-point and 300 K vibrations. The channel's edges are HSE06's at r²SCAN's lattice, with the valence edge raised as spin–orbit coupling raises r²SCAN's. The code is our DFT code, but for the channel's lattice and spin–orbit shift and the glass's ε∞, which are VASP's.", "check_against_measurements": {"summary": "This method failed its check, against internal photoemission from one group on 12 channels and photoemission from seven groups on silicon. Between channels, a change in the insulator's conduction edge over the channel's valence edge was 0.68 eV off (root mean square), where 0.5 was allowed and predicting no change gives 0.70. A change of insulator was 0.69 eV off for electrons, against 0.64, and 0.87 for holes, against 0.92. Without silica, both were about twice as far off as predicting no change. Against internal photoemission, the conduction edges of insulators other than silica lay 0.5 eV too low on silicon, on average, and 0.5 eV too high on germanium. Barriers for holes were 0.7 eV too high on average, and Al₂O₃'s and HfO₂'s on silicon 0.9 to 2.3 eV too high. Nine of the alloy channels weren't compared, SiGe among them. The channel's gap, which the barrier for electrons subtracts, is unchecked, as are the density, the permittivity and the bonds.", "properties": {}}, "caveats": ["The potential feels no long-range field, and it sets where the ions near the interface end up, and so the interface's dipole. Melting eight pairs again in r²SCAN moved their mean barriers by up to 0.7 eV, and the standard errors leave that out.", "A stack has a gap if r²SCAN gives it over 0.3 eV at its one k-point. The others are averaged in, and the mean is unsound if they are the majority.", "By our own rule, a cell is partly crystallised if its cations' strongest Bragg peak is over half a perfect crystal's. Glassy ones have 0.15 to 0.4 of it, and some lie between.", "The hybrid's gaps of these glasses can miss those of real films by about 2 eV either way. Silica's is 9.9 eV against a measured 8.9 (Afanas'ev and Stesmans, 2000)."], "caution": "Some of these results are doubtful; see the notes after them.", "against_photoemission": "This very pair wasn't compared. In the check's Al₂O₃ on Ge₇Sn, the insulator's conduction edge over the channel's valence edge is within 0.1 eV of one group's measured value, and the barrier for holes is 0.97 eV above what follows from that group's gap of the insulator. This design may miss by another amount.", "this_stack": {"electron_barrier_ev": null, "hole_barrier_ev": null, "r2scan_gap_at_one_k_point_ev": 0.145}, "mean_of_all_stacks": {"electron_barrier_ev": null, "hole_barrier_ev": null, "percent_with_a_gap": 30.0}, "partly_crystallised": false, "strongest_bragg_peak_of_the_cations": 0.16, "mean_atom_of_the_channel_faces": {"bonds_to_insulator_anions": 1.75, "bonds_to_insulator_cations": 0.062, "bonds_along_the_face": 0.125, "share_with_under_four_bonds": 0.125}, "largest_force_left_ev_angstrom": 0.108, "quench_ps": 13.8, "structure_from_learned_potential": {"lattice_angstrom": [[11.592, 0.0, 0.0], [0.0, 11.592, 0.0], [0.0, 0.0, 32.767]], "sites_fractional": [["Ge", 0.0501, 0.9681, 0.4514], ["Ge", 0.2438, 0.2813, 0.4511], ["Ge", 0.0584, 0.5566, 0.4547], ["Ge", 0.3026, 0.7531, 0.4489], ["Ge", 0.4992, 0.9721, 0.435], ["Ge", 0.7709, 0.2518, 0.4455], ["Ge", 0.472, 0.4616, 0.452], ["Ge", 0.7434, 0.7216, 0.4377], ["Ge", 0.1125, 0.3908, 0.4036], ["Sn", 0.3564, 0.1266, 0.4042], ["Ge", 0.14, 0.8443, 0.4004], ["Sn", 0.3956, 0.6102, 0.3975], ["Ge", 0.6198, 0.3659, 0.4048], ["Sn", 0.9011, 0.103, 0.4054], ["Ge", 0.64, 0.8681, 0.3945], ["Sn", 0.8961, 0.5993, 0.3982], ["Ge", 0.0049, 0.2542, 0.3567], ["Ge", 0.2428, 0.9902, 0.3554], ["Ge", 0.0027, 0.7481, 0.3533], ["Ge", 0.2437, 0.4952, 0.355], ["Ge", 0.4987, 0.2468, 0.3566], ["Ge", 0.7555, 0.0018, 0.3543], ["Ge", 0.5091, 0.7535, 0.3519], ["Ge", 0.7408, 0.4892, 0.3557], ["Ge", 0.125, 0.125, 0.311], ["Ge", 0.375, 0.375, 0.311], ["Ge", 0.125, 0.625, 0.311], ["Ge", 0.375, 0.875, 0.311], ["Ge", 0.625, 0.125, 0.311], ["Ge", 0.875, 0.375, 0.311], ["Ge", 0.625, 0.625, 0.311], ["Ge", 0.875, 0.875, 0.311], ["Ge", 0.0041, 0.9959, 0.2683], ["Ge", 0.2459, 0.2541, 0.2683], ["Ge", 0.0041, 0.4959, 0.2683], ["Ge", 0.2459, 0.7541, 0.2683], ["Ge", 0.5041, 0.9959, 0.2683], ["Ge", 0.7459, 0.2541, 0.2683], ["Ge", 0.5041, 0.4959, 0.2683], ["Ge", 0.7459, 0.7541, 0.2683], ["Ge", 0.125, 0.375, 0.2226], ["Sn", 0.375, 0.125, 0.2226], ["Ge", 0.125, 0.875, 0.2226], ["Sn", 0.375, 0.625, 0.2226], ["Ge", 0.625, 0.375, 0.2226], ["Sn", 0.875, 0.125, 0.2226], ["Ge", 0.625, 0.875, 0.2226], ["Sn", 0.875, 0.625, 0.2226], ["Ge", 0.0041, 0.2541, 0.1769], ["Ge", 0.2459, 0.9959, 0.1769], ["Ge", 0.0041, 0.7541, 0.1769], ["Ge", 0.2459, 0.4959, 0.1769], ["Ge", 0.5041, 0.2541, 0.1769], ["Ge", 0.7459, 0.9959, 0.1769], ["Ge", 0.5041, 0.7541, 0.1769], ["Ge", 0.7459, 0.4959, 0.1769], ["Ge", 0.125, 0.125, 0.1341], ["Ge", 0.375, 0.375, 0.1341], ["Ge", 0.125, 0.625, 0.1341], ["Ge", 0.375, 0.875, 0.1341], ["Ge", 0.625, 0.125, 0.1341], ["Ge", 0.875, 0.375, 0.1341], ["Ge", 0.625, 0.625, 0.1341], ["Ge", 0.875, 0.875, 0.1341], ["Ge", 0.9912, 0.0094, 0.0922], ["Ge", 0.2636, 0.2365, 0.0904], ["Ge", 0.01, 0.4944, 0.0916], ["Ge", 0.2397, 0.7613, 0.0884], ["Ge", 0.5094, 0.9943, 0.0899], ["Ge", 0.736, 0.2592, 0.0886], ["Ge", 0.491, 0.5091, 0.0907], ["Ge", 0.7456, 0.7554, 0.0949], ["Ge", 0.1478, 0.3772, 0.0513], ["Sn", 0.4, 0.0955, 0.03], ["Ge", 0.1112, 0.8934, 0.0478], ["Sn", 0.3772, 0.6468, 0.038], ["Ge", 0.5976, 0.3767, 0.0454], ["Sn", 0.8682, 0.1356, 0.0405], ["Ge", 0.6381, 0.8735, 0.0462], ["Sn", 0.8733, 0.6272, 0.0513], ["Ge", 0.0311, 0.2611, 0.0047], ["Ge", 0.2028, 0.0317, 0.9988], ["Ge", 0.9775, 0.7787, 0.0055], ["Ge", 0.2959, 0.4592, 0.0039], ["Ge", 0.4404, 0.2967, 0.996], ["Ge", 0.7718, 0.9701, 0.996], ["Ge", 0.5459, 0.7494, 0.9939], ["Ge", 0.7151, 0.5193, 0.0111], ["O", 0.9633, 0.7776, 0.6993], ["O", 0.2412, 0.4882, 0.9522], ["O", 0.2266, 0.4206, 0.6414], ["O", 0.5924, 0.4136, 0.7129], ["O", 0.9647, 0.5199, 0.4962], ["O", 0.9113, 0.7242, 0.8939], ["O", 0.704, 0.9982, 0.7782], ["O", 0.5522, 0.9593, 0.5588], ["O", 0.4558, 0.9917, 0.8143], ["O", 0.3614, 0.3657, 0.4679], ["O", 0.4863, 0.4427, 0.6341], ["Al", 0.4183, 0.8957, 0.8568], ["Al", 0.7814, 0.0846, 0.742], ["O", 0.2032, 0.3595, 0.7267], ["O", 0.5987, 0.2302, 0.6435], ["Al", 0.9208, 0.8789, 0.9122], ["Al", 0.1819, 0.0579, 0.6479], ["Al", 0.995, 0.619, 0.6746], ["Al", 0.5527, 0.9537, 0.7702], ["Al", 0.8485, 0.4097, 0.6346], ["Al", 0.4843, 0.4935, 0.7382], ["O", 0.2061, 0.4963, 0.7879], ["Al", 0.4519, 0.4278, 0.5811], ["O", 0.3298, 0.1905, 0.7712], ["O", 0.1134, 0.3935, 0.5773], ["Al", 0.6232, 0.6203, 0.5021], ["O", 0.3721, 0.7876, 0.6823], ["Al", 0.7265, 0.3234, 0.8757], ["O", 0.4016, 0.5702, 0.5717], ["Al", 0.3091, 0.5958, 0.9164], ["Al", 0.3887, 0.8931, 0.6445], ["O", 0.3999, 0.9349, 0.9081], ["O", 0.3755, 0.5309, 0.7024], ["Al", 0.5043, 0.6855, 0.8091], ["O", 0.5739, 0.3297, 0.8837], ["O", 0.8345, 0.4322, 0.8918], ["Al", 0.3631, 0.1513, 0.7197], ["O", 0.9805, 0.4714, 0.6459], ["Al", 0.567, 0.0171, 0.6919], ["O", 0.0553, 0.5473, 0.9055], ["O", 0.503, 0.5438, 0.8306], ["Al", 0.5281, 0.3881, 0.8341], ["O", 0.2586, 0.9409, 0.6199], ["O", 0.2255, 0.7201, 0.924], ["O", 0.5786, 0.8884, 0.7184], ["O", 0.8077, 0.101, 0.6253], ["O", 0.7774, 0.7127, 0.4917], ["O", 0.5113, 0.5139, 0.4994], ["O", 0.3755, 0.0774, 0.5241], ["O", 0.9005, 0.6562, 0.5669], ["Al", 0.8177, 0.7147, 0.6972], ["O", 0.5805, 0.3537, 0.5643], ["O", 0.1768, 0.2911, 0.8167], ["Al", 0.5532, 0.6925, 0.9043], ["O", 0.1061, 0.8047, 0.5639], ["La", 0.5035, 0.6418, 0.6494], ["O", 0.5487, 0.6205, 0.7561], ["Al", 0.7392, 0.1902, 0.658], ["La", 0.0505, 0.4611, 0.8357], ["O", 0.0342, 0.6811, 0.9719], ["O", 0.2701, 0.0772, 0.6893], ["O", 0.5643, 0.8115, 0.944], ["O", 0.4315, 0.2547, 0.9453], ["O", 0.4871, 0.012, 0.6472], ["Al", 0.4531, 0.9465, 0.5165], ["O", 0.6885, 0.0175, 0.9559], ["O", 0.8793, 0.6976, 0.6413], ["O", 0.4778, 0.988, 0.9907], ["O", 0.8421, 0.993, 0.8978], ["O", 0.4065, 0.4189, 0.7758], ["O", 0.4898, 0.0733, 0.735], ["Al", 0.2244, 0.3084, 0.6022], ["O", 0.2182, 0.959, 0.9547], ["Al", 0.2991, 0.4056, 0.6877], ["Al", 0.4176, 0.1408, 0.8123], ["O", 0.9324, 0.8873, 0.5921], ["Al", 0.8206, 0.8877, 0.7754], ["Al", 0.9978, 0.745, 0.5981], ["O", 0.4493, 0.6105, 0.9289], ["O", 0.1804, 0.2335, 0.4984], ["O", 0.1552, 0.3332, 0.8938], ["O", 0.2986, 0.6659, 0.4921], ["O", 0.0707, 0.8547, 0.9075], ["O", 0.8232, 0.285, 0.4921], ["Al", 0.0139, 0.9189, 0.7072], ["Al", 0.8539, 0.3618, 0.9401], ["O", 0.6931, 0.3781, 0.8212], ["O", 0.8697, 0.5722, 0.7057], ["O", 0.1132, 0.5832, 0.7084], ["O", 0.7752, 0.2417, 0.9254], ["Al", 0.4876, 0.21, 0.8987], ["O", 0.8058, 0.3188, 0.6743], ["O", 0.2733, 0.5823, 0.8637], ["O", 0.8851, 0.8726, 0.9719], ["Al", 0.8164, 0.5891, 0.8814], ["O", 0.7377, 0.508, 0.6153], ["Al", 0.2364, 0.7144, 0.8375], ["Al", 0.7124, 0.4217, 0.5685], ["Al", 0.526, 0.971, 0.94], ["O", 0.1447, 0.8916, 0.7304], ["O", 0.0913, 0.6468, 0.6268], ["O", 0.1712, 0.1768, 0.6158], ["Al", 0.9296, 0.0257, 0.6155], ["O", 0.498, 0.7647, 0.8593], ["Al", 0.5317, 0.3418, 0.6704], ["Al", 0.0673, 0.6975, 0.92], ["O", 0.8395, 0.3452, 0.5838], ["O", 0.0016, 0.3507, 0.9586], ["O", 0.5738, 0.0843, 0.9025], ["O", 0.5668, 0.8083, 0.7862], ["O", 0.1867, 0.0308, 0.4615], ["Al", 0.2328, 0.8867, 0.5696], ["O", 0.5634, 0.0033, 0.4811], ["O", 0.6657, 0.693, 0.6871], ["O", 0.7459, 0.1798, 0.8545], ["Al", 0.5668, 0.8163, 0.5742], ["La", 0.5056, 0.1471, 0.5844], ["Al", 0.8606, 0.6077, 0.5189], ["Al", 0.9488, 0.7271, 0.8364], ["O", 0.3617, 0.3035, 0.5808], ["Al", 0.7845, 0.6502, 0.6043], ["Al", 0.7369, 0.0974, 0.9046], ["O", 0.3984, 0.285, 0.6913], ["Al", 0.2608, 0.2857, 0.8608], ["O", 0.3989, 0.8726, 0.4627], ["O", 0.3665, 0.1712, 0.8641], ["O", 0.7768, 0.2204, 0.7637], ["O", 0.0334, 0.0065, 0.6588], ["O", 0.619, 0.6371, 0.4468], ["O", 0.1206, 0.155, 0.9828], ["O", 0.5406, 0.7284, 0.5282], ["O", 0.1642, 0.0029, 0.5442], ["Al", 0.3914, 0.6813, 0.5351], ["La", 0.7943, 0.4295, 0.7442], ["O", 0.6671, 0.7332, 0.5981], ["Al", 0.1102, 0.4728, 0.7439], ["O", 0.5389, 0.2298, 0.8097], ["O", 0.2686, 0.8528, 0.8562], ["La", 0.2426, 0.736, 0.7298], ["O", 0.7291, 0.5317, 0.5306], ["O", 0.6399, 0.6303, 0.9859], ["Al", 0.0189, 0.9421, 0.5475], ["Al", 0.269, 0.3336, 0.7761], ["O", 0.8972, 0.9841, 0.7386], ["Al", 0.1128, 0.428, 0.9304], ["O", 0.7016, 0.0901, 0.6971], ["O", 0.3514, 0.8371, 0.5415], ["O", 0.9711, 0.0853, 0.5663], ["O", 0.3443, 0.6831, 0.799], ["La", 0.9827, 0.2685, 0.5425], ["Al", 0.6212, 0.7494, 0.7367], ["Al", 0.2362, 0.8737, 0.9119], ["O", 0.0922, 0.6905, 0.8275], ["O", 0.7937, 0.45, 0.9747], ["O", 0.9777, 0.9272, 0.4955], ["O", 0.3705, 0.3844, 0.8484], ["Al", 0.1072, 0.4952, 0.6181], ["O", 0.881, 0.5905, 0.8327], ["O", 0.8947, 0.8505, 0.8174], ["Al", 0.6909, 0.2243, 0.8075], ["O", 0.4548, 0.7977, 0.6096], ["Al", 0.3466, 0.5181, 0.8191], ["Al", 0.2328, 0.0902, 0.509], ["O", 0.772, 0.7702, 0.7469], ["O", 0.9841, 0.4306, 0.7679], ["O", 0.6826, 0.6317, 0.8932]]}, "structure_after_r2scan": {"lattice_angstrom": [[11.592, 0.0, 0.0], [0.0, 11.592, 0.0], [0.0, 0.0, 32.767]], "sites_fractional": [["Ge", 0.0455, 0.9764, 0.451], ["Ge", 0.2319, 0.2867, 0.4479], ["Ge", 0.0738, 0.5673, 0.4672], ["Ge", 0.3005, 0.7616, 0.4485], ["Ge", 0.502, 0.9749, 0.4353], ["Ge", 0.7743, 0.2597, 0.4449], ["Ge", 0.4695, 0.4609, 0.4478], ["Ge", 0.756, 0.7232, 0.4413], ["Ge", 0.0991, 0.3981, 0.3977], ["Sn", 0.3551, 0.1278, 0.4021], ["Ge", 0.1356, 0.8483, 0.4015], ["Sn", 0.3908, 0.6171, 0.3979], ["Ge", 0.6204, 0.3653, 0.4036], ["Sn", 0.8984, 0.1065, 0.4052], ["Ge", 0.6437, 0.8657, 0.3942], ["Sn", 0.907, 0.5895, 0.3989], ["Ge", 0.0018, 0.2519, 0.3546], ["Ge", 0.2398, 0.9885, 0.3553], ["Ge", 0.0038, 0.7464, 0.3538], ["Ge", 0.2446, 0.4985, 0.3541], ["Ge", 0.499, 0.2482, 0.3558], ["Ge", 0.7558, 0.0019, 0.354], ["Ge", 0.5099, 0.7529, 0.3521], ["Ge", 0.7429, 0.4912, 0.3561], ["Ge", 0.125, 0.125, 0.311], ["Ge", 0.375, 0.375, 0.311], ["Ge", 0.125, 0.625, 0.311], ["Ge", 0.375, 0.875, 0.311], ["Ge", 0.625, 0.125, 0.311], ["Ge", 0.875, 0.375, 0.311], ["Ge", 0.625, 0.625, 0.311], ["Ge", 0.875, 0.875, 0.311], ["Ge", 0.0041, 0.9959, 0.2683], ["Ge", 0.2459, 0.2541, 0.2683], ["Ge", 0.0041, 0.4959, 0.2683], ["Ge", 0.2459, 0.7541, 0.2683], ["Ge", 0.5041, 0.9959, 0.2683], ["Ge", 0.7459, 0.2541, 0.2683], ["Ge", 0.5041, 0.4959, 0.2683], ["Ge", 0.7459, 0.7541, 0.2683], ["Ge", 0.125, 0.375, 0.2226], ["Sn", 0.375, 0.125, 0.2226], ["Ge", 0.125, 0.875, 0.2226], ["Sn", 0.375, 0.625, 0.2226], ["Ge", 0.625, 0.375, 0.2226], ["Sn", 0.875, 0.125, 0.2226], ["Ge", 0.625, 0.875, 0.2226], ["Sn", 0.875, 0.625, 0.2226], ["Ge", 0.0041, 0.2541, 0.1769], ["Ge", 0.2459, 0.9959, 0.1769], ["Ge", 0.0041, 0.7541, 0.1769], ["Ge", 0.2459, 0.4959, 0.1769], ["Ge", 0.5041, 0.2541, 0.1769], ["Ge", 0.7459, 0.9959, 0.1769], ["Ge", 0.5041, 0.7541, 0.1769], ["Ge", 0.7459, 0.4959, 0.1769], ["Ge", 0.125, 0.125, 0.1341], ["Ge", 0.375, 0.375, 0.1341], ["Ge", 0.125, 0.625, 0.1341], ["Ge", 0.375, 0.875, 0.1341], ["Ge", 0.625, 0.125, 0.1341], ["Ge", 0.875, 0.375, 0.1341], ["Ge", 0.625, 0.625, 0.1341], ["Ge", 0.875, 0.875, 0.1341], ["Ge", 0.9869, 0.0127, 0.0925], ["Ge", 0.2507, 0.2498, 0.0922], ["Ge", 0.0054, 0.4984, 0.0921], ["Ge", 0.2381, 0.7635, 0.0889], ["Ge", 0.5039, 0.9984, 0.0903], ["Ge", 0.7329, 0.2612, 0.0889], ["Ge", 0.4881, 0.5124, 0.0914], ["Ge", 0.7408, 0.76, 0.095], ["Ge", 0.1414, 0.3827, 0.0485], ["Sn", 0.396, 0.0999, 0.0293], ["Ge", 0.1064, 0.8937, 0.0496], ["Sn", 0.3742, 0.6496, 0.0379], ["Ge", 0.5944, 0.3797, 0.0471], ["Sn", 0.8645, 0.1399, 0.0397], ["Ge", 0.6319, 0.8769, 0.0441], ["Sn", 0.8701, 0.6329, 0.0509], ["Ge", 0.0305, 0.2572, 0.0034], ["Ge", 0.1991, 0.0277, 0.002], ["Ge", 0.9749, 0.7823, 0.0058], ["Ge", 0.2949, 0.4635, 0.004], ["Ge", 0.4379, 0.3017, 0.9979], ["Ge", 0.7692, 0.9732, 0.9959], ["Ge", 0.5467, 0.7434, 0.9932], ["Ge", 0.7147, 0.5192, 0.0138], ["O", 0.9631, 0.7864, 0.7009], ["O", 0.2397, 0.4934, 0.9528], ["O", 0.2208, 0.4301, 0.6419], ["O", 0.5869, 0.4256, 0.7127], ["O", 0.9659, 0.5315, 0.5017], ["O", 0.9106, 0.734, 0.8954], ["O", 0.7014, 0.0076, 0.7786], ["O", 0.5436, 0.9656, 0.5585], ["O", 0.4528, 0.0018, 0.8147], ["O", 0.3505, 0.3726, 0.4611], ["O", 0.4818, 0.4538, 0.634], ["Al", 0.4147, 0.907, 0.8575], ["Al", 0.7783, 0.0944, 0.7424], ["O", 0.1964, 0.3701, 0.7272], ["O", 0.5929, 0.2404, 0.6439], ["Al", 0.9214, 0.8881, 0.9133], ["Al", 0.1749, 0.0709, 0.6475], ["Al", 0.9916, 0.6305, 0.6755], ["Al", 0.5501, 0.9627, 0.7709], ["Al", 0.8434, 0.421, 0.6352], ["Al", 0.4785, 0.5048, 0.7383], ["O", 0.1994, 0.5078, 0.7886], ["Al", 0.4452, 0.4364, 0.5817], ["O", 0.3269, 0.2008, 0.7711], ["O", 0.1115, 0.4068, 0.5771], ["Al", 0.6032, 0.6142, 0.5044], ["O", 0.3674, 0.7991, 0.6818], ["Al", 0.7231, 0.3308, 0.8776], ["O", 0.3911, 0.575, 0.5697], ["Al", 0.3078, 0.5999, 0.9166], ["Al", 0.3829, 0.9016, 0.6433], ["O", 0.3992, 0.9447, 0.9093], ["O", 0.3705, 0.5422, 0.7021], ["Al", 0.5001, 0.6953, 0.8091], ["O", 0.5702, 0.3371, 0.8855], ["O", 0.826, 0.4428, 0.8957], ["Al", 0.3595, 0.163, 0.7195], ["O", 0.9755, 0.483, 0.6454], ["Al", 0.5625, 0.0251, 0.6923], ["O", 0.0503, 0.5521, 0.9074], ["O", 0.5016, 0.5522, 0.8301], ["Al", 0.5273, 0.3973, 0.8359], ["O", 0.2542, 0.955, 0.6189], ["O", 0.2234, 0.724, 0.9224], ["O", 0.5735, 0.8976, 0.7192], ["O", 0.8012, 0.1108, 0.6254], ["O", 0.8148, 0.7369, 0.4902], ["O", 0.5028, 0.5053, 0.4966], ["O", 0.3699, 0.0885, 0.5222], ["O", 0.8939, 0.6666, 0.5696], ["Al", 0.815, 0.7257, 0.6983], ["O", 0.5757, 0.3677, 0.5644], ["O", 0.1748, 0.3011, 0.8171], ["Al", 0.5487, 0.701, 0.9038], ["O", 0.1, 0.8158, 0.5638], ["La", 0.4989, 0.6521, 0.6509], ["O", 0.5413, 0.6327, 0.7556], ["Al", 0.7334, 0.1995, 0.6585], ["La", 0.0487, 0.4682, 0.8365], ["O", 0.0372, 0.6891, 0.9722], ["O", 0.2658, 0.0949, 0.6876], ["O", 0.5614, 0.8156, 0.945], ["O", 0.4309, 0.2574, 0.9473], ["O", 0.4854, 0.0167, 0.6466], ["Al", 0.4464, 0.9576, 0.5161], ["O", 0.6884, 0.0182, 0.955], ["O", 0.8747, 0.7109, 0.6431], ["O", 0.4861, 0.9989, 0.9921], ["O", 0.8444, 0.0024, 0.8984], ["O", 0.3978, 0.4309, 0.7748], ["O", 0.485, 0.0835, 0.7347], ["Al", 0.2187, 0.3188, 0.603], ["O", 0.2307, 0.9428, 0.9617], ["Al", 0.2924, 0.417, 0.6885], ["Al", 0.416, 0.1515, 0.812], ["O", 0.9269, 0.8971, 0.5926], ["Al", 0.8186, 0.8975, 0.776], ["Al", 0.993, 0.7564, 0.5992], ["O", 0.4475, 0.6182, 0.9302], ["O", 0.1731, 0.2431, 0.4961], ["O", 0.1571, 0.3399, 0.8947], ["O", 0.2893, 0.6749, 0.4923], ["O", 0.0711, 0.8661, 0.9105], ["O", 0.8298, 0.3, 0.4903], ["Al", 0.0108, 0.9296, 0.7076], ["Al", 0.852, 0.3651, 0.942], ["O", 0.6912, 0.3872, 0.8236], ["O", 0.8665, 0.582, 0.7062], ["O", 0.1095, 0.5925, 0.7088], ["O", 0.773, 0.2467, 0.926], ["Al", 0.4853, 0.2158, 0.8996], ["O", 0.8009, 0.328, 0.674], ["O", 0.2736, 0.5869, 0.8641], ["O", 0.8847, 0.8791, 0.9726], ["Al", 0.8129, 0.598, 0.8828], ["O", 0.7328, 0.5203, 0.6161], ["Al", 0.2353, 0.722, 0.8402], ["Al", 0.707, 0.4357, 0.5696], ["Al", 0.5268, 0.9771, 0.9404], ["O", 0.1441, 0.906, 0.7292], ["O", 0.0876, 0.6588, 0.6271], ["O", 0.1582, 0.1888, 0.6148], ["Al", 0.9227, 0.0349, 0.6161], ["O", 0.492, 0.7737, 0.8597], ["Al", 0.526, 0.353, 0.6706], ["Al", 0.0655, 0.7043, 0.9196], ["O", 0.8332, 0.3574, 0.5838], ["O", 0.0023, 0.3492, 0.9582], ["O", 0.5734, 0.0915, 0.903], ["O", 0.5654, 0.8179, 0.7874], ["O", 0.1825, 0.0395, 0.4601], ["Al", 0.2253, 0.8999, 0.5691], ["O", 0.561, 0.01, 0.4815], ["O", 0.6631, 0.7039, 0.6875], ["O", 0.7436, 0.1883, 0.855], ["Al", 0.5579, 0.8227, 0.574], ["La", 0.5006, 0.1555, 0.5852], ["Al", 0.8565, 0.6223, 0.5214], ["Al", 0.9453, 0.7354, 0.8377], ["O", 0.3567, 0.3104, 0.582], ["Al", 0.7784, 0.664, 0.6069], ["Al", 0.7364, 0.1041, 0.9042], ["O", 0.3932, 0.2975, 0.6915], ["Al", 0.26, 0.2938, 0.8608], ["O", 0.3978, 0.8793, 0.4622], ["O", 0.3655, 0.1792, 0.8644], ["O", 0.7737, 0.2303, 0.7643], ["O", 0.0281, 0.0162, 0.6587], ["O", 0.6319, 0.6434, 0.4525], ["O", 0.1156, 0.1461, 0.9823], ["O", 0.5298, 0.7302, 0.5286], ["O", 0.1571, 0.0152, 0.5433], ["Al", 0.3776, 0.6938, 0.5369], ["La", 0.7909, 0.4391, 0.7445], ["O", 0.6606, 0.7445, 0.598], ["Al", 0.1049, 0.4837, 0.7448], ["O", 0.5368, 0.2412, 0.8098], ["O", 0.2662, 0.8624, 0.8575], ["La", 0.239, 0.7477, 0.7299], ["O", 0.7228, 0.5474, 0.5308], ["O", 0.643, 0.6272, 0.985], ["Al", 0.0116, 0.9527, 0.5477], ["Al", 0.2639, 0.3428, 0.776], ["O", 0.8942, 0.9935, 0.7387], ["Al", 0.1111, 0.4329, 0.9309], ["O", 0.6971, 0.0994, 0.6975], ["O", 0.3417, 0.8496, 0.5398], ["O", 0.9631, 0.0938, 0.5667], ["O", 0.3398, 0.6917, 0.8001], ["La", 0.9806, 0.2759, 0.5453], ["Al", 0.6178, 0.7597, 0.7374], ["Al", 0.2348, 0.8792, 0.9135], ["O", 0.0896, 0.6987, 0.8332], ["O", 0.7995, 0.4333, 0.9833], ["O", 0.9731, 0.9405, 0.4953], ["O", 0.3699, 0.392, 0.8479], ["Al", 0.1033, 0.5071, 0.6186], ["O", 0.8774, 0.5992, 0.8344], ["O", 0.8932, 0.8583, 0.8178], ["Al", 0.6888, 0.2349, 0.8083], ["O", 0.4421, 0.8024, 0.6077], ["Al", 0.344, 0.5262, 0.8186], ["Al", 0.227, 0.0999, 0.5077], ["O", 0.7687, 0.7804, 0.7476], ["O", 0.9792, 0.4404, 0.7686], ["O", 0.6799, 0.6445, 0.8932]]}, "definitions": "The barrier for holes is the channel's valence edge less the insulator's, and that for electrons is the insulator's conduction edge less the channel's. By our own rule, the glass's valence edge passes over one filled level for every 20 anions, which in oxides usually puts it 0.2 to 0.7 eV under the highest, and with nitrogen can put it further. Its conduction edge passes over up to as many empty levels that are spread over fewer than ten atoms.", "notes_on_the_results": {"caveats": ["The channel has next to no gap in this calculation, and any that the real one has would lower the barrier for electrons."], "why_null": "Most of this design's stacks have no gap, so charge can cross their interfaces and pin the line-up. The mean barriers are left null, as are those of each stack with no gap."}, "run_times": ["r²SCAN and HSE06 on the channel's crystal in our DFT code (8 atoms): 55 s on 16 vCPUs (Intel Xeon).", "melt, quench and vibrations of the glass with PET-MAD, 6 runs (120 atoms): 2,777 to 2,895 s each on 4 vCPUs (AMD EPYC).", "r²SCAN relaxation of the glass in our DFT code, 6 runs (120 atoms): 106 to 367 s each on 16 vCPUs (AMD EPYC, Intel Xeon).", "levels of the glass in our DFT code, once with HSE06 and twice with dielectric-dependent PBE0, 6 runs (120 atoms): 172 to 497 s each on 16 vCPUs (AMD EPYC, Intel Xeon).", "melt and quench of the insulator on the channel with PET-MAD, 10 runs (254 atoms): 532 to 3,785 s each on 16 vCPUs (AMD EPYC, Intel Xeon).", "r²SCAN relaxation of the stack in our DFT code, 10 runs (254 atoms): 186 to 644 s each on 16 vCPUs (AMD EPYC, Intel Xeon)."]}